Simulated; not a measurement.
{"formula": "SrZn5", "space_group": "Cmcm", "property": "Bader charges", "method": {"name": "r²SCAN, with Bader's analysis of the density", "program": "our DFT code", "known_error": "In our tests on over 100 crystals, our DFT code's and VASP's mean charges of an element differed by 0.01 e in the median, and by about 0.3 e at most, in perchlorates, where our DFT code's match a calculation with all the electrons."}, "notes": ["Sites are numbered by element in the order of the structure's list, and are given only where an element's atoms differ by 0.05 e or more.", "A Bader charge is not an oxidation state: in a salt it's usually smaller, and in an alloy it also counts how the atoms share the space.", "Our own script averages the atoms' charges, and gives any maximum of the density on a bond between two like atoms of a non-metal or metalloid to those atoms.", "Electrons between the atoms, as in an electride, count as an atom's unless the density has a maximum there."], "values": {"mean_charges_e": {"Sr": 1.35, "Zn": -0.27}, "charges_of_unlike_sites_e": {"Zn1": -0.29, "Zn2": -0.19, "Zn3": -0.34}, "mean_basin_volumes_Å3": {"Sr": 20.3, "Zn": 18.4}}, "structure": {"cell": {"a": 10.337, "b": 8.344, "c": 5.203}, "sites": [["Sr", "4c", 0, 0.1761, 0.25], ["Zn", "4c", 0, 0.5751, 0.25], ["Zn", "8e", 0.2893, 0, 0], ["Zn", "8g", 0.1881, 0.7724, 0.25]], "relaxed_in": "r²SCAN", "starting_structure": "a calculated one from the Alexandria database"}, "ground_state": {"method": "r²SCAN", "program": "our DFT code", "energy_above_hull_meV_per_atom": 0, "magnetic_order": "none"}, "run_times": {"this_property": ["Our DFT code, r²SCAN single point with Bader charges (12 atoms, 384 k-points): 52 s on 4 vCPUs (Intel Xeon)."]}}